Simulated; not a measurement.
{"fragment": "Sc(N(CH3)2)3", "formula": "ScC6H18N3", "covered_by": "CH3*, 14 in the cell, or 6.9 a nm²", "face": "Al₃Sc(111)", "about": "Part of a network of reactions for the thermal atomic layer deposition of Al3Sc on itself. The slab was cut from the crystal at rev-vdW-DF2's lattice (a = 4.094 Å), and is 7.3 Å thick, with its lowest 50% of atoms held and Al and Sc outermost. In rev-vdW-DF2 it had the lowest surface energy of 9 endings of 5 low-index faces that aren't polar, each in its smallest cell, at chemical potentials midway between those of the film's equilibria with its two neighbouring solids. In rev-vdW-DF2's tests of this slab with Cl, CO and an adatom, a finer k-mesh than the energies' moved an energy of adsorption by up to 0.03 eV (2.3%), a wider cell (where the site was the same) by 0.04 eV (2.8%), and more held layers by 0.11 eV (7.6%), where the percentages are of those energies' mean size.", "method": "Plane-wave PAW DFT in our DFT code. rev-vdW-DF2 made the structures and vibrations, from starts that learned potentials proposed, and r²SCAN+rVV10, optB88-vdW and RPBE are single points on those structures. optB88-vdW is close kin to rev-vdW-DF2, so their agreement shows little. RPBE has no dispersion, so it binds large fragments too weakly, to the slab and to each other. A star marks what is adsorbed. Energies are electronic, with no zero-point energy unless they say so. PET-MAD ran with D3 dispersion. The slab is Al84Sc28, with its lowest 56 atoms held, in a cell of 2.03 nm² by 27.5 Å, with a dipole correction. Its k-mesh is 2×2 shifted for structures and 2×2 shifted for energies, which are extrapolated from a Gaussian smearing of 0.2 eV. Each energy had a search for lower electronic states. rev-vdW-DF2's also tested for a magnet, and the other methods have spin only where it found one. In a bond or a structure the slab's atoms are marked (s) and the layer's (l), and z is from the slab's highest atom under the layer alone. Atoms count as bonded within 1.22 times the sum of their covalent radii plus 0.1 Å, and hollows of different stacking aren't told apart. Wavenumbers are with the slab held still, so by the reduced mass the stretch of a bond to one of its atoms is too low, by up to about half where that atom is much the lighter. The layer is held still too, so the stretch of a heavy atom's bond to one of its light atoms can be several times too low. The layer's copies are spectators, and whatever the equation names is added to them. Every structure has that same count, which stay whole on the slab but are arranged anew, and its energy is taken against the layer alone, as its own search arranged it, which needn't be the lowest way. What is added can squeeze the spectators into the rest of a small cell, which can cost more than on a wide face at this coverage. Only a metal atom that is added, bare or in a complex, may bond to spectators, and not if one of its ligands is their like. Any other bond to one counts as another species, and so as another step. Whether such a layer would form, or last at a process's temperature, isn't tested here.", "the_layer_alone_in_rev-vdW-DF2": {"copies_by_their_bonds": {"C to 1 Al and 1 Sc": 14}}, "known_errors": ["Against 9 binding energies of H, O and small molecules on Ru, Rh and Ir, derived from measurements, the mean absolute error was 0.33 eV (29% of the mean size) in rev-vdW-DF2, 0.49 (43%) in r²SCAN+rVV10, 0.33 (29%) in optB88-vdW and 0.29 (25%) in RPBE. In rev-vdW-DF2, all of them were too strong. RPBE's error is mostly that of NH₃ and two alkanes, which it binds too weakly or not at all. In rev-vdW-DF2, 7 differences between them of over 0.2 eV (0.61 on average) were 25% off, and 100% had the right sign. So rev-vdW-DF2 missed our pass mark (0.2 eV and 25%, with differences under 50% off and 85% right in sign). Trends between faces are barely tested. No measured case had a halogen, a precursor or a large ligand, or was on Mo or a compound.", "In all 26 whole reactions that were checked against tabulated enthalpies (of metal halides, carbonyls and RuO₄), all four methods put the way from the gaseous precursor to the film too far uphill, by a mean 1.6 to 1.9 eV a molecule (47% to 57% of the mean size). Their spread doesn't show this error, and how it's shared among the steps is unknown.", "That check is of clean faces. Among spectators only two values were checked, water's binding among O on Ru and CO's barrier to burning among O on Rh (with 0.44 of a layer, against the measured 0.5), and the mean absolute error was 0.18 eV (20% of the mean size) in rev-vdW-DF2, 0.33 (37%) in r²SCAN+rVV10, 0.18 (21%) in optB88-vdW and 0.27 (30%) in RPBE. These are too few for a pass.", "A lower arrangement may exist. A fragment that is no step's reactant has seldom had such a start.", "Of 161 random states and tops on covered faces, a search twice as long from another seed found one lower by over 0.1 eV for 29 (18%), by 1.12 eV at most, and only a higher one for 25. It found one for 1 of the 2 that had none.", "In 14 random cases with no spin in the narrower cells, VASP's r²SCAN+rVV10 gave the saddles' heights over their two ends within 0.008 eV of this program's on average (1.0% of their mean size), and 0.04 eV at worst."], "search": "The learned potential PET-MAD relaxed 56 starts, and then 48 changes to the lowest. The starts brought the free molecule down onto the layer or into a hole in it, or took its poses from the clean face, so a lower form may lie behind a barrier. Another learned potential relaxed the lowest again. DFT relaxed 4 of the proposed structures.", "reaction": "Sc(N(CH3)2)3(g) → Sc(N(CH3)2)3*", "its_energy_eV": {"covered": {"rev-vdW-DF2": -1.21, "r²SCAN+rVV10": -1.3, "optB88-vdW": -1.49, "RPBE": 0.24, "range": "1.73 eV, 163% of their mean size (0.28 eV without RPBE)", "signs": "differ, but only by RPBE's"}, "clean": {"rev-vdW-DF2": -2.76, "r²SCAN+rVV10": -2.94, "optB88-vdW": -2.93, "RPBE": -0.75}}, "rise_from_the_clean_face_eV": {"rev-vdW-DF2": 1.54, "r²SCAN+rVV10": 1.63, "optB88-vdW": 1.44, "RPBE": 0.99, "range": "0.64 eV, 46% of their mean size (0.19 eV without RPBE)", "signs": "agree"}, "entrance": "PET-MAD pressed the molecule through the layer onto the slab and lifted it off in several ways, and DFT relaxed only the highest point of the lowest one or two, with the height of its centre held and springs that keep its bonds from stretching far, which can raise it. A point whose layer then moved by over 0.8 Å is passed over, so the easiest way in may be lower. It lay 4.1 Å from the slab, and at 0.01 eV against the free molecule in rev-vdW-DF2. So no clear barrier over the gas was seen, but the potential may hide one further in. The layer moved by up to 0.3 Å in that relaxation, so a point further in may lie higher.", "in_rev-vdW-DF2": {"bonded": "it lies clear of the slab; Sc to a spectator's C", "bonded_on_the_clean_face": "Sc to 3 Al and 3 Sc; N to 1 Sc (×3)", "bonds_to_the_slab_Å": "none, and the nearest contact is 3.99 Å", "own_bonds_Å": {"Sc1–N6": 2.03, "C2–N6": 1.45, "N6–C7": 1.45, "Sc1–N15": 2.03, "C11–N15": 1.45, "N15–C16": 1.45, "Sc1–N24": 2.03, "C20–N24": 1.45, "N24–C25": 1.45}, "bader_charge_e": -0.02, "bader_charges_e": {"Sc1": 1.83, "C2": 0.35, "N6": -1.17, "C7": 0.34, "C11": 0.35, "N15": -1.17, "C16": 0.34, "C20": 0.34, "N24": -1.17, "C25": 0.35}, "work_function_eV": {"the_layer_alone": 3.52, "with_it": 3.79}, "wavenumbers_cm-1": "29 34 42 66 68 72 75 78 78 108 114 114 123 146 149 196 198 221 255 255 268 275 297 299 309 333 334 495 536 537 932 933 948 1046 1047 1047 1063 1064 1065 1110 1111 1111 1141 1146 1147 1223 1223 1223 1383 1387 1387 1406 1406 1411 1412 1413 1416 1424 1427 1427 1441 1442 1443 1456 1457 1458 2776 2780 2795 2819 2820 2822 2837 2838 2840 2854 2855 2856 2940 2942 2945 2981 2981 2983", "to_the_nearest_spectators_Å": ["Sc1–C(l) 2.60", "H8–H(l) 2.14", "H22–H(l) 2.21", "H18–H(l) 2.25"], "structure_Å": "Sc1 0.00 0.00 4.50; C2 -1.05 -2.87 5.35; H3 -1.96 -2.30 5.58; H4 -1.32 -3.67 4.63; H5 -0.73 -3.38 6.29; N6 -0.01 -2.00 4.84; C7 1.20 -2.74 4.55; H8 2.01 -2.07 4.21; H9 1.05 -3.50 3.75; H10 1.59 -3.29 5.43; C11 2.98 0.53 5.42; H12 3.26 1.08 6.34; H13 2.92 -0.54 5.68; H14 3.83 0.66 4.71; N15 1.73 1.00 4.87; C16 1.79 2.41 4.55; H17 2.05 3.04 5.43; H18 0.83 2.78 4.16; H19 2.56 2.63 3.77; C20 -3.00 0.35 4.61; H21 -3.61 0.26 5.54; H22 -2.85 -0.68 4.23; H23 -3.62 0.89 3.87; N24 -1.73 1.01 4.85; C25 -1.93 2.34 5.39; H26 -2.51 2.99 4.70; H27 -2.49 2.31 6.35; H28 -0.97 2.83 5.58; C(l) 0.09 -0.02 1.90; H(l) 2.81 -1.43 2.33; H(l) -2.38 -1.54 2.24; H(l) 0.03 2.98 2.06"}, "notes": ["Sc(N(CH3)2)3* is bound differently on the clean face (Sc to 3 Al and 3 Sc; N to 1 Sc (×3)), so the two faces' values are of unlike states."], "run_times": ["a search for a fragment's layers with the learned potential PET-MAD (224 atoms): 5,656 s on 16 vCPUs (AMD EPYC).", "anneals by molecular dynamics, and relaxations with a learned potential, and not DFT (168 atoms): 98 s on one shared H100.", "relaxations with a learned potential, and not DFT, 2 runs (168 to 196 atoms): 2 to 3 s each on one shared H100.", "rev-vdW-DF2 relaxation of a slab in our DFT code, 8 runs (168 to 196 atoms): 112 to 555 s each on 16 vCPUs (AMD EPYC, Intel Xeon).", "rev-vdW-DF2 single point on a slab in our DFT code, with a search for lower electronic states, 7 runs (168 to 196 atoms): 53 to 673 s each on 16 vCPUs (AMD EPYC, Intel Xeon).", "a search for a fragment's poses with the learned potential PET-MAD (140 atoms): 2,097 s on 16 vCPUs (AMD EPYC).", "a search for a fragment's poses among spectators with the learned potential PET-MAD (196 atoms): 2,516 s on 16 vCPUs (AMD EPYC).", "r²SCAN+rVV10 single point on a slab in our DFT code, with a search for lower electronic states, 4 runs (168 to 196 atoms): 235 to 321 s each on 16 vCPUs (Intel Xeon).", "optB88-vdW single point on a slab in our DFT code, with a search for lower electronic states, 4 runs (168 to 196 atoms): 66 to 111 s each on 16 vCPUs (AMD EPYC, Intel Xeon).", "RPBE single point on a slab in our DFT code, with a search for lower electronic states, 4 runs (168 to 196 atoms): 38 to 106 s each on 16 vCPUs (AMD EPYC, Intel Xeon).", "rev-vdW-DF2 force constants of an adsorbate by finite differences in our DFT code, 5 runs (196 atoms): 757 to 2,616 s each on 16 vCPUs (AMD EPYC, Intel Xeon).", "rev-vdW-DF2 relaxation with a molecule's height held in our DFT code, with the learned potential PET-MAD choosing the steps, 2 runs (196 atoms): 215 to 505 s each on 16 vCPUs (AMD EPYC, Intel Xeon)."]}